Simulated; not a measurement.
{"formula": "Li2In2GeSe6", "space_group": "Cc", "property": "relaxed structure and ground state", "method": {"name": "optB88-vdW", "program": "VASP 6.6.1", "in_general": "The crystal is relaxed with density functional theory in VASP, a plane-wave PAW code, using optB88-vdW, a nonlocal van der Waals functional, with spin. DFT starts from a learned potential's guess (PET-MAD or PET-OMat) where that lies near the starting structure, and from the starting structure too where the guess goes far. A few collinear magnetic orders are tried wherever a moment survives, and the relaxation keeps the starting symmetry unless such an order lowers it. All this is at 0 K, for perfectly ordered crystals, without zero-point energy, spin–orbit coupling or a Hubbard U. VASP gives the energies, forces and stresses, and our own optimiser moves the atoms and the cell, with the stress corrected for the finite cutoff."}, "structure": {"cell": {"a": 12.856, "b": 7.496, "c": 12.827, "beta": 110.25}, "sites": [["Li", "4a", 0, 0.1011, 0], ["Li", "4a", 0.2112, 0.2979, 0.669], ["In", "4a", 0.0243, 0.4034, 0.315], ["In", "4a", 0.3451, 0.0716, 0.0105], ["Ge", "4a", 0.2759, 0.2331, 0.2525], ["Se", "4a", 0.0199, 0.252, 0.4997], ["Se", "4a", 0.195, 0.2664, 0.0576], ["Se", "4a", 0.2013, 0.9747, 0.305], ["Se", "4a", 0.2325, 0.4866, 0.3406], ["Se", "4a", 0.3958, 0.2333, 0.6227], ["Se", "4a", 0.471, 0.2492, 0.3037]], "relaxed_in": "optB88-vdW", "starting_structure": "a measured one from the Crystallography Open Database", "before_relaxation": {"space_group": "Cc", "cell": {"a": 12.723, "b": 7.453, "c": 12.67, "beta": 109.83}, "sites": [["Li", "4a", 0, 0.099, 0], ["Li", "4a", 0.2073, 0.306, 0.6514], ["In", "4a", 0.0189, 0.4084, 0.3067], ["In", "4a", 0.3421, 0.0711, 0.0029], ["Ge", "4a", 0.2721, 0.2323, 0.2472], ["Se", "4a", 0.0131, 0.2558, 0.4877], ["Se", "4a", 0.1963, 0.264, 0.0536], ["Se", "4a", 0.1995, 0.9772, 0.3009], ["Se", "4a", 0.2247, 0.4853, 0.3295], ["Se", "4a", 0.3947, 0.2253, 0.6164], ["Se", "4a", 0.4654, 0.248, 0.299]]}}, "values": {"volume_Å3_per_atom": 26.36, "density_g_per_cm3": 4.52, "formation_energy_eV_per_atom": -0.702, "band_gap_eV": 1.09, "least_direct_gap_eV": 1.09, "magnetic_order": "none"}, "measured": ["Measured at an unlisted temperature: a = 12.723 Å, b = 7.453 Å, c = 12.670 Å and β = 109.83° (Yin et al., Inorganic Chemistry, 2012; COD 4329226). The relaxed volume is 2.6% larger. In the measured cell, the relaxed fractional coordinates put every atom within 0.15 Å of its measured place."], "notes_on_the_results": {"notes": ["Relaxed Li₂In₂GeSe₆: space group Cc, 22 atoms in the primitive cell, 26.36 Å³ per atom, 4.52 g/cm³", "Neighbours: Li1 and Li2 have 4 Se at 2.66 to 2.72 Å [LiSe₄, with angles of 83 to 123°]. In1 and In2 have 4 Se at 2.65 to 2.67 Å [InSe₄, with angles of 89 to 119°]. Ge has 4 Se (2 at 2.36 and 2 at 2.37 Å) [GeSe₄ tetrahedron, angles 103 to 117°]. Se1 and Se5 have 2 In at 2.65 to 2.66 Å and 2 Li at 2.66 to 2.70 Å. Se2, Se3, Se4 and Se6 have 1 Ge at 2.36 to 2.37 Å, 1 In at 2.65 to 2.67 Å and 1 Li at 2.66 to 2.72 Å. The shortest Li–Ge distance is 3.68 Å, In–Ge 3.71 Å and In–In 3.95 Å.", "DFT ends in this structure both from the starting structure and from a learned potential's guess.", "Formation energy: −0.702 eV per atom, from bcc Li (space group Im-3m), tetragonal In (space group I4/mmm), Ge (space group Fd-3m) and trigonal Se (space group P3_121).", "Magnetism: no moments survive from a start with parallel spins.", "Band gap (optB88-vdW): 1.09 eV, direct, at Γ."]}, "run_times": {"this_calculation": ["The learned potential PET-MAD, first guess at the structure, which DFT may not use (22 atoms): 12 s on 4 vCPUs (AMD EPYC).", "VASP, optB88-vdW single point, 3 runs (22 atoms): from 2.0 min (32 k-points) to 3.4 min (15 k-points, spin-polarised, light settings) on 32 vCPUs, summing to 7.8 min.", "The learned potential PET-OMat, finite-difference Hessian to precondition DFT's relaxation, 2 runs (22 atoms): 16 to 17 s each on 4 vCPUs (AMD EPYC).", "VASP, optB88-vdW relaxation, 2 runs (22 atoms): 4.5 min (9 k-points, 6 steps) and 8.1 min (15 k-points, 3 steps) on 32 vCPUs.", "VASP, optB88-vdW single point with band energies (22 atoms, 18 k-points, bands at 65 k-points): 6.2 min on 32 vCPUs (AMD EPYC).", "Together these used 14 vCPU-hours."]}}